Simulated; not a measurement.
{"formula": "MgGa2SiAs4", "space_group": "I-42m", "property": "point defect", "of": {"defect": "Ga vacancy"}, "method": {"name": "r²SCAN supercell at one k-point, searched from several starting structures in PBEsol, corrected for its size, and set against HSE06's band edges", "program": "VASP 6.6.1, with our DFT code for the band edges and the permittivity, and pydefect 0.10.1 for the correction", "known_error": "This sort of defect wasn't checked systematically, but donors' levels deeper than 0.1 eV were 0.4 eV from measured ones on average, and anion vacancies' 0.6 eV; formation energies were 0.5 eV off for Schottky and Frenkel pairs, nearly all in halides, and a like calculation of neutral oxygen vacancies was 0.8 eV off."}, "notes": ["The remaining notes are on the crystal's structure and ground state.", "The gap in r²SCAN is typically 20 to 30% too narrow, by our tests."], "caution": "Some of these results are doubtful; see the notes after them.", "structure": {"cell": {"a": 5.769, "c": 11.111}, "sites": [["Mg", "2a", 0, 0, 0], ["Ga", "4d", 0, 0.5, 0.25], ["Si", "2b", 0, 0, 0.5], ["As", "8i", 0.2341, 0.2341, 0.3751]], "relaxed_in": "r²SCAN", "starting_structure": "a calculated one from the Alexandria database"}, "values": {"host_band_gap_eV": 1.55, "stable_charges": [3, 1, -2, -3], "further_charges_may_be_stable": true, "transition_levels": [{"charges": "+3/+1", "above_valence_band_eV": 0.05, "below_conduction_band_eV": 1.5}, {"charges": "+1/-2", "above_valence_band_eV": 0.7, "below_conduction_band_eV": 0.85}, {"charges": "-2/-3", "above_valence_band_eV": 1.11, "below_conduction_band_eV": 0.44}], "formation_energy_with_fermi_level_at_valence_band_top_eV": {"+3": 1.77, "+2": 1.86, "+1": 1.87, "0": 2.78, "-1": 3.44, "-2": 3.96, "-3": 5.07}, "formation_energy_with_fermi_level_in_mid_gap_eV": 2.41, "growth_for_these_energies": {"favours_the_defect": "most", "chemical_potentials_from_elements_at_0_K_eV": {"Ga": -0.86}, "in_equilibrium_with": ["the phases into which the crystal would decompose, in its place", "solid GaAs from the Materials Project", "solid MgSiAs₂ from the Materials Project", "solid MgAs₄ from the Materials Project", "solid SiAs₂ from the Materials Project"]}, "opposite_growth": {"chemical_potentials_from_elements_at_0_K_eV": {"Ga": -0.64}, "in_equilibrium_with": ["the phases into which the crystal would decompose, in its place", "elemental Si", "solid GaAs from the Materials Project", "solid MgSiAs₂ from the Materials Project", "solid Mg₃As₂ from the Materials Project"], "adds_to_formation_energy_eV": 0.23}, "unpaired_electrons": {"+3": 0, "+1": 0, "-2": 1, "-3": 0}, "capture_of_a_carrier": {"charge_before": 0, "captures": "hole", "zero_phonon_line_eV": 0.91, "relaxation_energy_eV": 0.46, "mean_phonon_energy_meV": 16, "huang_rhys_factor": 29.2, "classical_barrier_to_nonradiative_capture_eV": 0.11, "emission_peak_if_radiative_eV": 0.45, "emission_width_at_300_K_eV": 0.37}}, "ground_state": {"method": "r²SCAN", "program": "our DFT code", "energy_above_hull_meV_per_atom": 14, "magnetic_order": "none"}, "notes_on_the_results": {"notes": ["Charges from +3 to −3 were calculated, in a supercell of 48 atoms whose images lie 10.7 Å apart. There, at one mean-value k-point, away from Γ, VASP relaxed 32 defect structures with PBEsol, and then, with r²SCAN, the best at each charge that the defect held. A relaxation stops, often at its first step in the second functional, once it is predicted to gain under 4 meV more in the first or 8 meV in the second, and that gain is counted. One that runs out of steps may have up to 50 meV left. The size correction (after Kumagai and Oba) uses a static permittivity of 12.5.", "Aligned by the mean electrostatic potential, HSE06's valence-band top lies 0.19 eV below r²SCAN's, and its conduction-band bottom 0.19 eV above r²SCAN's, whose gap is 1.18 eV with the supercell's settings. Unless it is said below, a deep level stays put while those edges move, so its depth changes by that edge's shift.", "The level (+3/+1) takes more than one electron at once, but there the charge +2 lies 0.04 eV higher, so near that a negative U isn't shown. The level (+1/−2) takes more than one electron at once (negative U), and there the charge 0 lies 0.21 eV higher and −1 lies 0.17 eV higher.", "At a charge of −3, its 4 nearest As (at first 2.47 Å away) move about 0.25 Å inwards. At a charge of −2, with one unpaired electron and 36% of the atoms' spin on one As, its 4 nearest As (at first 2.47 Å away) move by 0.1 to 0.3 Å inwards. At a charge of +1, one As atom nearby moves 2.4 Å, into the empty site, and then has 3 As at 2.47 to 2.51 Å. At a charge of +3, one As atom nearby moves 2.3 Å, into the empty site, and then has 3 As at 2.46 to 2.51 Å.", "These energies put the crystal 14 meV per atom above its competing phases of other formulas, which is within the functional's error, so it is taken as level with them, which narrows the chemical potentials' range or fixes them.", "At a charge of 0 the defect can capture a hole from the valence-band top, which frees 0.91 eV. The atoms then move, by 5.8 amu^½ Å in mass-weighted distance, and give 0.46 eV to phonons, so the emission peaks at 0.45 eV. Of that relaxation, 0.03 eV is the correction for the cell's size, mostly for the ions' polarisation beyond it. The motion and its forces are only those within the cell. By the forces that set off that motion, the phonons' mean energy is 16 meV, and so the Huang–Rhys factor is 29. That makes the band 0.20 eV wide at half its height in the cold, and 0.37 eV at 300 K. The two states' parabolas cross 0.11 eV up, which is the classical barrier to capture without light. Any error in HSE06's gap passes into these energies. This capture is at the level (+1/0), 0.91 eV above the valence-band top and 0.65 eV below the conduction-band bottom. That isn't among the levels above, since the state at a charge of 0 misses being stable by 0.21 eV where it comes nearest. In that state, with one unpaired electron and 35% of the atoms' spin on one Ga, one As atom nearby moves 2.4 Å, into the empty site, and then has 3 As at 2.48 to 2.52 Å. Stiff modes rule the phonons' mean energy, so the Huang–Rhys factor is a lower bound. In our tests in GaN, this method's emission peaks were 0.15 to 0.9 eV too low.", "At a charge of −1 or above, the vacancy's holes can bond the anions around it in many ways. So further starting structures brought those anions together, or moved one towards the empty site. The most promising new structures, if any, were also relaxed in r²SCAN, and count where it finds them clearly lower. A still lower one isn't ruled out. That near the valence-band top, and at so high a charge, (+3/+1) may not lie in the gap at all, given the error of the correction for the cell's size.", "With the Fermi level at the conduction-band bottom, Mg on Ga's site and a distant vacancy of Mg together cost 0.8 eV less, so there this vacancy may turn into such a pair. With the Fermi level at the valence-band top, Si on Ga's site and a distant vacancy of Si together cost 0.8 eV less, so there this vacancy may turn into such a pair.", "The size correction reaches 1.8 eV, so the energy at a charge of −3 is less sure. The level (+3/+1) lies inside r²SCAN's own valence band, and would leave the gap if it moved with that edge to HSE06's. At a charge of +1 and +3 it has in effect become As on Ga's site beside a vacancy of As. No barrier to that change was calculated, so a plain vacancy may persist, with other levels. Only the nearest neighbours are listed, so longer bonds may be left out."]}, "run_times": {"this_property": ["Our DFT code, r²SCAN single point (8 atoms, 75 k-points): 7 s on 4 vCPUs (AMD EPYC).", "Our DFT code, HSE06 single point with band energies (8 atoms, 75 k-points, bands at 2 k-points): 46 s on 16 vCPUs (AMD EPYC).", "Our DFT code, r²SCAN single point with band energies (8 atoms, 5×5×5 k-mesh, bands at 4 k-points): 8 s on 4 vCPUs (AMD EPYC).", "Our DFT code, r²SCAN DFPT Γ-point phonons, permittivity and Born charges with their ground state (8 atoms, 147 k-points, 8×8×8 k-mesh for the density and further k-points of its own for the field's response): 46 s on 16 vCPUs (AMD EPYC).", "pydefect, finite-size charge corrections, 38 runs: 1 to 3 s each on 4 vCPUs (AMD EPYC), summing to 79 s.", "Its runs, timed or not, include those on the perfect crystal, and any on an element, but not those behind its hull of competing phases."]}}